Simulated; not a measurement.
{"formula": "CePt2In7", "space_group": "I4/mmm", "property": "altermagnetism and spin splitting", "method": {"name": "r²SCAN", "program": "dft", "known_error": "Its classing of a given order agreed with a second analysis for all 137 antiferromagnets in our tests, so it is as sure as the calculated order and structure."}, "notes": ["These values belong to the calculated collinear order, which may well not be the real one, and another order would have others.", "In the calculated order, spins are opposed in half of the Ce–Ce pairs at 4.64 Å and in all at 6.57 Å. The real crystal's pattern can be another.", "The values leave out spin–orbit coupling.", "The remaining notes are on the crystal's structure and ground state.", "r²SCAN leaves the 4f electron of trivalent Ce at the Fermi level, which can make an insulator a metal. A partly filled 4f shell has several states in r²SCAN, and a calculation can end in one that is up to 0.1 eV per atom above the lowest.", "r²SCAN can give a metal moments that are too large, or that the real one lacks, and can choose the wrong order."], "caution": "The crystal's structure or ground state is in some doubt; see the notes after the results.", "values": {"is_altermagnet": false, "largest_spin_moment_within_a_sphere_μB": 0.97}, "measured": ["Measured: ordered moment 0.45 μB (body-centered tetragonal, single crystal, for Ce, 2 K, single-crystal neutron diffraction).", "Measured: ordered moment 0.45 μB (for Ce, at 2 K, by neutron diffraction, on a single crystal)."], "structure": {"cell": {"a": 4.644, "c": 21.682}, "sites": [["Ce", "2a", 0, 0, 0], ["Pt", "4e", 0, 0, 0.1741], ["In", "2b", 0, 0, 0.5], ["In", "4d", 0, 0.5, 0.25], ["In", "8g", 0, 0.5, 0.1075]], "relaxed_in": "r²SCAN", "starting_structure": "a calculated one from the Materials Project"}, "ground_state": {"method": "r²SCAN", "program": "dft", "energy_above_hull_meV_per_atom": 0, "magnetic_order": "antiferromagnetic"}, "notes_on_the_results": {"notes": ["It isn't an altermagnet, since a translation takes one spin's atoms to the other's, which makes the two spins' bands the same at every k-point. None of the orders that were searched is one.", "The remaining notes are on the crystal's structure and ground state.", "Learned potentials relaxed some other structures of this formula and put them higher, and DFT didn't calculate them, so one may still be lower."]}}